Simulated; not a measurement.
{"formula": "CaLaB12", "space_group": "P4/mmm", "property": "Bader charges", "method": {"name": "r²SCAN, with Bader's analysis of the density", "program": "our DFT code", "known_error": "In our tests on over 100 crystals, our DFT code's and VASP's mean charges of an element differed by 0.01 e in the median, and by about 0.3 e at most, in perchlorates, where our DFT code's match a calculation with all the electrons."}, "notes": ["Sites are numbered by element in the order of the structure's list, and are given only where an element's atoms differ by 0.05 e or more.", "A Bader charge is not an oxidation state: in a salt it's usually smaller, and in an alloy it also counts how the atoms share the space.", "Our own script averages the atoms' charges, and gives any maximum of the density on a bond between two like atoms of a non-metal or metalloid to those atoms.", "Electrons between the atoms, as in an electride, count as an atom's unless the density has a maximum there."], "structure": {"cell": {"a": 4.143, "c": 8.29}, "sites": [["Ca", "1a", 0, 0, 0], ["La", "1b", 0, 0, 0.5], ["B", "2h", 0.5, 0.5, 0.1], ["B", "2h", 0.5, 0.5, 0.3991], ["B", "8t", 0.2008, 0.5, 0.2488]], "relaxed_in": "r²SCAN", "starting_structure": "a calculated one, made by putting other elements into a structure from the Materials Project or the Crystallography Open Database and relaxing it with the learned potential PET-OMat"}, "values": {"mean_charges_e": {"Ca": 1.55, "La": 1.79, "B": -0.28}, "charges_of_unlike_sites_e": {"B1": -0.23, "B2": -0.33, "B3": -0.28}, "mean_basin_volumes_Å3": {"Ca": 13.2, "La": 19.7, "B": 9.1}}, "ground_state": {"method": "r²SCAN", "program": "our DFT code", "energy_above_hull_meV_per_atom": 1, "magnetic_order": "none"}, "run_times": {"this_property": ["Our DFT code, r²SCAN single point with Bader charges (14 atoms, 576 k-points): 29 s on 4 vCPUs (AMD EPYC)."]}}